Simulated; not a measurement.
{"material": "amorphous Si₆₃Ca₃₇ oxynitride with 48% N", "nominal_atomic_percent": {"Ca": 15.99, "N": 27.26, "O": 29.53, "Si": 27.22}, "how_its_cells_were_made": "The learned potential PET-MAD-S 1.6 cooled 6 melts of about 100 atoms (starting temperature 4000 to 4300 K) at 88 to 94 K/ps, with its pressure corrected to DFT's, to 45% of their starting temperature, and then to 300 K in a few ps. VASP, in r²SCAN+rVV10 without spin, then relaxed each glass's atoms and volume at 0 K. Springs kept the hot anions from pairing. So fast a quench leaves more disorder than a real glass has, and the composition may really crystallise or unmix.", "cell": "Number 3 of 6. One cell's values scatter about the glass's.", "atoms_in_the_cell": {"Ca": 16, "N": 28, "O": 30, "Si": 28}, "structure": {"method": "A learned potential's quench, last relaxed in r²SCAN+rVV10 by our DFT code.", "cubic_cell_side_angstrom": 10.956, "positions_angstrom": {"Ca": [[9.69, 3.8, 6.99], [1.45, 2.79, 9.25], [1.38, 6.02, 0.52], [3.85, 0.26, 8.22], [6.97, 3.91, 9.54], [0.34, 7.74, 4.03], [5.76, 0.04, 5.44], [6.62, 5.14, 2.4], [10.16, 3.88, 3.37], [10.64, 10.57, 8.79], [9.27, 1.59, 1.05], [4.03, 3.25, 6.71], [3.08, 0.01, 3.18], [4.6, 1.8, 0.46], [4.04, 6.48, 4.73], [9.12, 7.57, 1.07]], "N": [[3.87, 10.61, 10.5], [6.27, 3.26, 4.6], [10.95, 1.59, 2.62], [5.55, 10.12, 1.84], [4.83, 7.95, 0.19], [7.31, 5.69, 4.7], [10.53, 1.44, 6.78], [3.48, 5.96, 1.88], [7.34, 3.58, 7.16], [5.07, 5.54, 9.49], [10.03, 5.68, 5.1], [2.94, 4.07, 0.0], [1.76, 5.9, 4.41], [6.22, 7.5, 8.68], [9.0, 7.81, 3.59], [2.38, 1.25, 1.08], [8.29, 9.43, 8.2], [1.03, 9.83, 0.15], [9.62, 10.64, 4.52], [6.48, 9.92, 10.02], [1.5, 6.91, 9.34], [0.95, 5.96, 7.1], [8.44, 10.05, 1.98], [3.77, 4.13, 4.6], [8.97, 2.47, 4.78], [4.82, 3.45, 2.12], [0.98, 3.58, 5.29], [1.92, 3.7, 2.49]], "O": [[3.66, 6.83, 7.44], [0.4, 7.69, 1.76], [6.99, 1.02, 0.56], [5.51, 5.39, 6.63], [7.8, 0.81, 6.45], [10.62, 4.12, 9.12], [7.03, 1.11, 3.18], [5.4, 1.57, 7.01], [8.66, 3.37, 10.72], [8.47, 7.6, 6.23], [1.27, 0.75, 4.78], [6.94, 9.44, 4.12], [4.38, 9.48, 4.33], [1.75, 0.63, 9.33], [5.25, 7.58, 2.84], [5.53, 9.8, 7.41], [4.74, 2.9, 9.33], [7.06, 6.32, 0.31], [10.17, 5.42, 0.61], [2.31, 1.88, 7.0], [2.87, 8.63, 1.95], [0.9, 9.89, 3.02], [8.11, 3.43, 2.49], [9.11, 0.33, 10.18], [2.92, 4.55, 8.36], [4.33, 1.48, 4.13], [0.22, 2.95, 0.41], [9.53, 6.79, 8.57], [10.78, 8.49, 7.52], [7.15, 1.53, 8.94]], "Si": [[9.09, 8.14, 7.6], [6.76, 4.49, 5.76], [0.19, 7.0, 8.27], [6.63, 9.19, 8.42], [5.19, 6.36, 7.94], [9.26, 1.06, 5.66], [2.21, 0.04, 10.8], [2.17, 4.24, 4.12], [1.04, 1.89, 6.0], [4.75, 3.0, 3.78], [5.54, 9.13, 3.29], [5.88, 6.88, 10.3], [0.09, 0.29, 3.67], [2.33, 6.1, 8.11], [1.21, 2.3, 1.67], [1.25, 9.04, 1.55], [6.94, 1.92, 7.34], [8.66, 6.68, 4.88], [10.08, 4.09, 10.65], [4.03, 7.46, 1.63], [3.95, 4.27, 9.69], [7.53, 0.33, 10.03], [5.11, 9.67, 0.11], [7.64, 2.56, 3.78], [7.05, 0.03, 1.92], [0.64, 5.36, 5.55], [3.4, 4.3, 1.63], [8.57, 9.46, 3.58]]}}, "density": {"method": "The volume that VASP's r²SCAN+rVV10 gave after the learned potential's quench.", "known_error": "It was 4% from the measured density (root mean square) in 45 oxide glasses and dense films.", "g_per_cm3": 2.9}, "thermal_conductivity": {"method": "Calculated by the harmonic theory of Allen and Feldman, in r²SCAN+rVV10 without spin, by our plane-wave PAW DFT code. That relaxed the cell's atoms again at its volume, to 0.003 eV/Å, and found its force constants by perturbation theory, at 500 eV and Γ. They were interpolated to 4×4×4 wavevectors, with the long-ranged forces of the Born charges. A mode's diffusivity sums its couplings to the others by the heat flux, and we gave that sum's delta function a Gaussian's standard deviation of 1.4 meV, which is four spacings of the lower half of the modes. The modes have Bose–Einstein statistics, and the structure is frozen at every temperature. Anharmonicity, the long free paths of sound waves, any electrons' heat and a film's interfaces are left out.", "known_error": "It usually reads low, and it failed its check on films. For about 55 bulk oxide glasses at room temperature, it gave a median 0.8 of the measured value, and 0.65 to 1.1 for eight in ten. About a quarter of those were measured as diffusivities, which we multiplied by our own heat capacities. For 19 oxide and nitride films the median was 0.8 too, but that range was 0.5 to 1.6, and it predicted the changes between one laboratory's films no better than assuming none. In–Zn and In–Ga–Zn oxides read 0.45 to 0.75, and no oxide of Hf or Zr could be checked. Other temperatures are nearly unchecked, and the cold values can be much lower still, as Si₃N₄'s was at 100 K.", "at_300_k_w_per_m_k": 0.938, "along_x_y_and_z_at_300_k_w_per_m_k": [1.03, 0.926, 0.853], "by_temperature_w_per_m_k": {"100 K": 0.435, "150 K": 0.63, "200 K": 0.767, "250 K": 0.865, "300 K": 0.938, "400 K": 1.03, "500 K": 1.09, "600 K": 1.13}}, "dielectric_response": {"method": "Perturbation theory in r²SCAN+rVV10 by our DFT code, on a shifted 2×2×2 mesh, with the ions' part from the harmonic modes at Γ. One soft mode can dominate that part in a cell.", "known_error": "These weren't themselves checked against measurements. In 356 oxide cells both constants were a median 2% above those of a method in VASP, whose static constant erred by about 25% against measured oxides. That one was 1.6 to 1.8 times too high for five of nine films with much La or Zr, and only 0.4 to 0.6 of the four highest measured constants, those of Nb₂O₅, SrTa₂O₆, LaLuO₃ and a bismuth borate.", "electronic_dielectric_constant": 3.32, "static_dielectric_constant": 9.11, "mean_born_charges_e": {"Ca": 2.38, "N": -2.32, "O": -1.96, "Si": 3.06}}, "run_times": ["r²SCAN+rVV10 relaxation, perturbation theory with a field and Allen–Feldman sums in our DFT code (102 atoms): 471 s on 16 vCPUs (AMD EPYC)."]}